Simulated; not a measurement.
{"formula": "LaNiN", "space_group": "P4_2/mmc", "property": "Bader charges", "method": {"name": "r²SCAN, with Bader's analysis of the density", "program": "our DFT code", "known_error": "In our tests on over 100 crystals, our DFT code's and VASP's mean charges of an element differed by 0.01 e in the median, and by about 0.3 e at most, in perchlorates, where our DFT code's match a calculation with all the electrons."}, "notes": ["A Bader charge is not an oxidation state: in a salt it's usually smaller, and in an alloy it also counts how the atoms share the space.", "Our own script averages the atoms' charges, and gives any maximum of the density on a bond between two like atoms of a non-metal or metalloid to those atoms.", "Electrons between the atoms, as in an electride, count as an atom's unless the density has a maximum there."], "values": {"mean_charges_e": {"La": 1.65, "Ni": -0.08, "N": -1.57}, "mean_basin_volumes_Å3": {"La": 20.3, "Ni": 17.0, "N": 12.1}}, "structure": {"cell": {"a": 3.69, "c": 7.244}, "sites": [["La", "2e", 0, 0, 0.25], ["Ni", "2b", 0.5, 0.5, 0], ["N", "2c", 0, 0.5, 0]], "relaxed_in": "r²SCAN", "starting_structure": "a calculated one, made by putting other elements into a structure from the Materials Project or the Crystallography Open Database and relaxing it with the learned potential PET-OMat"}, "ground_state": {"method": "r²SCAN", "program": "our DFT code", "energy_above_hull_meV_per_atom": 89, "magnetic_order": "none"}, "run_times": {"this_property": ["Our DFT code, r²SCAN single point with Bader charges (6 atoms, 968 k-points): 19 s on 4 vCPUs (AMD EPYC)."]}}